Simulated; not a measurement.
{"material": "amorphous Mg₀.₇Si₀.₃O₁.₃ on Si", "family": "amorphous insulators on silicon, germanium and other cubic channels", "design": {"channel": "Si", "host": "Mg", "guest": "Si", "share": 0.3, "nitrogen": 0}, "what": "one periodic stack of amorphous Mg₀.₇Si₀.₃O₁.₃ and Si(001), with two interfaces", "formula": "Mg42O94Si106", "method": "A stack is periodic, with two abrupt interfaces on Si(001), and has no native oxide, interlayer, hydrogen or fixed charge. The insulator has just enough extra anions to take the electrons of the faces' cut bonds. The insulator was melted and quenched between the faces by the learned potential PET-MAD, with every mass set to 25 u, under restraints that keep the channel whole, its back bonds free of anions, the anions apart and the film unpolarised. Then r²SCAN relaxed it for up to about eight steps at one k-point, with the channel's inner planes held, and lined up the two sides by the potentials at their atoms. The insulator's edges are medians over 6 cells of the glass alone, which PET-MAD quenched and r²SCAN relaxed. They are from PBE0 with 1/ε∞ of exact exchange, in one snapshot of PET-MAD's zero-point and 300 K vibrations. The channel's edges are HSE06's at r²SCAN's lattice, with the valence edge raised as spin–orbit coupling raises r²SCAN's. The code is our DFT code, but for the channel's lattice and spin–orbit shift and the glass's ε∞, which are VASP's.", "check_against_measurements": {"summary": "This method failed its check, against internal photoemission from one group on 12 channels and photoemission from seven groups on silicon. Between channels, a change in the insulator's conduction edge over the channel's valence edge was 0.68 eV off (root mean square), where 0.5 was allowed and predicting no change gives 0.70. A change of insulator was 0.69 eV off for electrons, against 0.64, and 0.87 for holes, against 0.92. Without silica, both were about twice as far off as predicting no change. Against internal photoemission, the conduction edges of insulators other than silica lay 0.5 eV too low on silicon, on average, and 0.5 eV too high on germanium. Barriers for holes were 0.7 eV too high on average, and Al₂O₃'s and HfO₂'s on silicon 0.9 to 2.3 eV too high. Nine of the alloy channels weren't compared, SiGe among them. The channel's gap, which the barrier for electrons subtracts, is unchecked, as are the density, the permittivity and the bonds.", "properties": {}}, "caveats": ["The potential feels no long-range field, and it sets where the ions near the interface end up, and so the interface's dipole. Melting eight pairs again in r²SCAN moved their mean barriers by up to 0.7 eV, and the standard errors leave that out.", "A stack has a gap if r²SCAN gives it over 0.3 eV at its one k-point. The others are averaged in, and the mean is unsound if they are the majority.", "By our own rule, a cell is partly crystallised if its cations' strongest Bragg peak is over half a perfect crystal's. Glassy ones have 0.15 to 0.4 of it, and some lie between.", "The hybrid's gaps of these glasses can miss those of real films by about 2 eV either way. Silica's is 9.9 eV against a measured 8.9 (Afanas'ev and Stesmans, 2000)."], "against_photoemission": "This very pair wasn't compared. In the check's MgO on Si, the insulator's conduction edge over the channel's valence edge is 0.80 eV below one group's measured value, and the barrier for holes is 0.31 eV above what follows from that group's gap of the insulator. This design may miss by another amount.", "this_stack": {"electron_barrier_ev": 2.17, "hole_barrier_ev": 3.738, "r2scan_gap_at_one_k_point_ev": 0.418}, "mean_of_all_stacks": {"electron_barrier_ev": 1.453, "hole_barrier_ev": 4.456, "percent_with_a_gap": 90.0}, "partly_crystallised": false, "strongest_bragg_peak_of_the_cations": 0.159, "mean_atom_of_the_channel_faces": {"bonds_to_insulator_anions": 1.938, "bonds_to_insulator_cations": 0.0, "bonds_along_the_face": 0.125, "share_with_under_four_bonds": 0.0}, "largest_force_left_ev_angstrom": 0.099, "quench_ps": 14.1, "structure_from_learned_potential": {"lattice_angstrom": [[10.88, 0.0, 0.0], [0.0, 10.88, 0.0], [0.0, 0.0, 31.88]], "sites_fractional": [["Si", 0.0413, 0.0121, 0.4335], ["Si", 0.2368, 0.2332, 0.426], ["Si", 0.0136, 0.5186, 0.4283], ["Si", 0.2257, 0.7268, 0.4338], ["Si", 0.5197, 0.0196, 0.4207], ["Si", 0.7239, 0.2298, 0.4351], ["Si", 0.563, 0.5703, 0.4294], ["Si", 0.73, 0.7277, 0.4188], ["Si", 0.125, 0.377, 0.3849], ["Si", 0.3766, 0.1307, 0.3809], ["Si", 0.1319, 0.8711, 0.3859], ["Si", 0.3819, 0.6305, 0.3902], ["Si", 0.63, 0.3856, 0.3906], ["Si", 0.8797, 0.1233, 0.3923], ["Si", 0.6275, 0.8775, 0.3789], ["Si", 0.8796, 0.6211, 0.3807], ["Si", 0.9976, 0.2497, 0.3439], ["Si", 0.2519, 0.9989, 0.3414], ["Si", 0.0024, 0.754, 0.3413], ["Si", 0.2562, 0.5019, 0.344], ["Si", 0.5048, 0.2607, 0.3428], ["Si", 0.7593, 0.0059, 0.3421], ["Si", 0.4958, 0.7507, 0.3412], ["Si", 0.7508, 0.4962, 0.3414], ["Si", 0.125, 0.125, 0.2986], ["Si", 0.375, 0.375, 0.2986], ["Si", 0.125, 0.625, 0.2986], ["Si", 0.375, 0.875, 0.2986], ["Si", 0.625, 0.125, 0.2986], ["Si", 0.875, 0.375, 0.2986], ["Si", 0.625, 0.625, 0.2986], ["Si", 0.875, 0.875, 0.2986], ["Si", 0.0, 0.0, 0.256], ["Si", 0.25, 0.25, 0.256], ["Si", 0.0, 0.5, 0.256], ["Si", 0.25, 0.75, 0.256], ["Si", 0.5, 0.0, 0.256], ["Si", 0.75, 0.25, 0.256], ["Si", 0.5, 0.5, 0.256], ["Si", 0.75, 0.75, 0.256], ["Si", 0.125, 0.375, 0.2133], ["Si", 0.375, 0.125, 0.2133], ["Si", 0.125, 0.875, 0.2133], ["Si", 0.375, 0.625, 0.2133], ["Si", 0.625, 0.375, 0.2133], ["Si", 0.875, 0.125, 0.2133], ["Si", 0.625, 0.875, 0.2133], ["Si", 0.875, 0.625, 0.2133], ["Si", 0.0, 0.25, 0.1706], ["Si", 0.25, 0.0, 0.1706], ["Si", 0.0, 0.75, 0.1706], ["Si", 0.25, 0.5, 0.1706], ["Si", 0.5, 0.25, 0.1706], ["Si", 0.75, 0.0, 0.1706], ["Si", 0.5, 0.75, 0.1706], ["Si", 0.75, 0.5, 0.1706], ["Si", 0.125, 0.125, 0.128], ["Si", 0.375, 0.375, 0.128], ["Si", 0.125, 0.625, 0.128], ["Si", 0.375, 0.875, 0.128], ["Si", 0.625, 0.125, 0.128], ["Si", 0.875, 0.375, 0.128], ["Si", 0.625, 0.625, 0.128], ["Si", 0.875, 0.875, 0.128], ["Si", 1.0, 0.0017, 0.0834], ["Si", 0.2486, 0.2479, 0.0834], ["Si", 0.9997, 0.4989, 0.0854], ["Si", 0.2529, 0.7458, 0.0829], ["Si", 0.501, 0.9993, 0.0862], ["Si", 0.7472, 0.2518, 0.0851], ["Si", 0.4957, 0.5054, 0.0843], ["Si", 0.7499, 0.7476, 0.0844], ["Si", 0.1166, 0.3722, 0.0407], ["Si", 0.3799, 0.1197, 0.042], ["Si", 0.1256, 0.8725, 0.0409], ["Si", 0.3722, 0.6161, 0.0353], ["Si", 0.6174, 0.3765, 0.0437], ["Si", 0.8759, 0.1346, 0.0413], ["Si", 0.6194, 0.8714, 0.0433], ["Si", 0.875, 0.6208, 0.0417], ["Si", 0.9653, 0.2828, 0.9941], ["Si", 0.266, 0.9848, 0.9991], ["Si", 0.0328, 0.7123, 0.0015], ["Si", 0.2337, 0.4874, 0.9926], ["Si", 0.481, 0.2679, 0.9992], ["Si", 0.7577, 0.9934, 0.0053], ["Si", 0.4726, 0.7764, 0.9961], ["Si", 0.7529, 0.4858, 0.0006], ["Mg", 0.8664, 0.5296, 0.8406], ["O", 0.2964, 0.2939, 0.4655], ["Si", 0.6783, 0.8757, 0.5447], ["Si", 0.5939, 0.0374, 0.6996], ["O", 0.2149, 0.6799, 0.8722], ["Mg", 0.1464, 0.0215, 0.8989], ["O", 0.5439, 0.7629, 0.8584], ["O", 0.1638, 0.7473, 0.565], ["Mg", 0.6099, 0.6204, 0.9097], ["Mg", 0.0592, 0.6937, 0.7804], ["O", 0.8, 0.7864, 0.4573], ["Mg", 0.2073, 0.2428, 0.9527], ["O", 0.666, 0.1164, 0.7351], ["Mg", 0.4548, 0.5101, 0.7478], ["Si", 0.8011, 0.2416, 0.8386], ["O", 0.3026, 0.2922, 0.7498], ["O", 0.7472, 0.2679, 0.4841], ["O", 0.1208, 0.9942, 0.5791], ["Mg", 0.5905, 0.645, 0.8075], ["O", 0.9994, 0.9754, 0.7431], ["O", 0.9398, 0.4629, 0.4663], ["O", 0.7428, 0.5592, 0.7887], ["O", 0.2683, 0.1928, 0.5738], ["O", 0.618, 0.1237, 0.4373], ["O", 0.8821, 0.3795, 0.5634], ["Mg", 0.6817, 0.3007, 0.7474], ["Mg", 0.3409, 0.9626, 0.8128], ["O", 0.9409, 0.1419, 0.6804], ["O", 0.714, 0.9953, 0.5172], ["Mg", 0.8406, 0.6549, 0.5755], ["O", 0.8471, 0.3761, 0.7398], ["O", 0.1333, 0.3816, 0.551], ["O", 0.7832, 0.3864, 0.6429], ["O", 0.972, 0.5359, 0.7823], ["Si", 0.6006, 0.628, 0.524], ["O", 0.3512, 0.3424, 0.986], ["O", 0.7582, 0.251, 0.8879], ["O", 0.1193, 0.6213, 0.441], ["Mg", 0.6442, 0.8886, 0.9335], ["O", 0.28, 0.0417, 0.7544], ["Mg", 0.2169, 0.6532, 0.6899], ["Si", 0.1565, 0.8161, 0.8448], ["O", 0.9207, 0.3324, 0.8328], ["O", 0.3004, 0.4994, 0.7101], ["O", 0.1032, 0.7085, 0.6421], ["O", 0.9778, 0.9541, 0.913], ["O", 0.8151, 0.8172, 0.5517], ["Mg", 0.0028, 0.058, 0.7962], ["Mg", 0.7995, 0.4258, 0.916], ["Mg", 0.5165, 0.0362, 0.6126], ["O", 0.0281, 0.2563, 0.9494], ["Si", 0.5111, 0.3081, 0.5745], ["O", 0.3379, 0.7839, 0.7036], ["Mg", 0.055, 0.3444, 0.8819], ["O", 0.5093, 0.6867, 0.7536], ["Mg", 0.8334, 0.0583, 0.6378], ["O", 0.5303, 0.7577, 0.9486], ["Mg", 0.1929, 0.8781, 0.7353], ["Mg", 0.9438, 0.328, 0.6789], ["Si", 0.4856, 0.7691, 0.7123], ["O", 0.5704, 0.4055, 0.7148], ["Mg", 0.4152, 0.4101, 0.9287], ["O", 0.2747, 0.8975, 0.8713], ["O", 0.3157, 0.1659, 0.8204], ["O", 0.5384, 0.2624, 0.9521], ["O", 0.9624, 0.4946, 0.895], ["Mg", 0.2216, 0.3264, 0.6127], ["O", 0.3378, 0.0081, 0.6203], ["O", 0.5946, 0.991, 0.8877], ["O", 0.699, 0.5089, 0.8705], ["O", 0.5337, 0.1623, 0.5696], ["O", 0.1346, 0.6097, 0.9866], ["Mg", 0.3814, 0.7491, 0.8951], ["O", 0.6972, 0.5337, 0.9568], ["Si", 0.5972, 0.9008, 0.8468], ["Mg", 0.1578, 0.8799, 0.5236], ["Mg", 0.6362, 0.149, 0.9181], ["O", 0.2788, 0.2782, 0.6712], ["O", 0.0423, 0.3565, 0.6258], ["O", 0.4553, 0.9468, 0.4562], ["O", 0.8377, 0.6028, 0.7111], ["O", 0.9981, 0.7397, 0.9509], ["O", 0.0078, 0.5683, 0.5825], ["O", 0.2419, 0.5389, 0.6095], ["Mg", 0.6913, 0.1614, 0.5347], ["Si", 0.844, 0.5248, 0.7537], ["O", 0.0226, 0.9505, 0.48], ["O", 0.8511, 0.379, 0.9813], ["O", 0.5374, 0.9121, 0.7193], ["O", 0.2108, 0.3915, 0.8442], ["Si", 0.1381, 0.641, 0.5973], ["O", 0.8601, 0.8929, 0.9871], ["Si", 0.7774, 0.3228, 0.5974], ["Mg", 0.098, 0.5977, 0.9164], ["Mg", 0.5733, 0.3976, 0.8432], ["O", 0.7409, 0.58, 0.5289], ["Si", 0.2456, 0.174, 0.7745], ["O", 0.6574, 0.354, 0.5675], ["O", 0.362, 0.8753, 0.9838], ["O", 0.4668, 0.5062, 0.8098], ["Mg", 0.4016, 0.5179, 0.5853], ["O", 0.7899, 0.1749, 0.5941], ["O", 0.5898, 0.7824, 0.5157], ["Si", 0.005, 0.0127, 0.6945], ["O", 0.2164, 0.8084, 0.7965], ["O", 0.4662, 0.3658, 0.6194], ["Si", 0.0211, 0.4154, 0.5799], ["O", 0.1974, 0.2052, 0.8908], ["O", 0.4363, 0.5676, 0.901], ["O", 0.4872, 0.1236, 0.6777], ["O", 0.4211, 0.3802, 0.5433], ["O", 0.6786, 0.2769, 0.8102], ["Mg", 0.3296, 0.533, 0.8505], ["O", 0.675, 0.9931, 0.659], ["O", 0.2202, 0.4528, 0.9407], ["O", 0.079, 0.9623, 0.8405], ["O", 0.7962, 0.6835, 0.6339], ["O", 0.1375, 0.1254, 0.4394], ["O", 0.5425, 0.5655, 0.481], ["Mg", 0.1114, 0.8885, 0.6272], ["O", 0.0877, 0.3726, 0.7166], ["Mg", 0.4132, 0.8586, 0.5031], ["O", 0.3179, 0.9688, 0.5373], ["O", 0.4237, 0.3149, 0.875], ["O", 0.5203, 0.971, 0.8103], ["O", 0.5655, 0.7064, 0.6742], ["Mg", 0.8964, 0.8849, 0.857], ["O", 0.7917, 0.8093, 0.9112], ["Mg", 0.6887, 0.0393, 0.7902], ["O", 0.6066, 0.8979, 0.5881], ["Mg", 0.3046, 0.0833, 0.6761], ["Mg", 0.4718, 0.3091, 0.6762], ["Mg", 0.9419, 0.723, 0.678], ["O", 0.1021, 0.1992, 0.7825], ["O", 0.1502, 0.991, 0.6807], ["O", 0.7338, 0.8872, 0.8256], ["Mg", 0.8619, 0.8963, 0.4966], ["O", 0.8413, 0.1071, 0.8196], ["O", 0.5255, 0.6175, 0.5663], ["Si", 0.233, 0.3659, 0.7107], ["Si", 0.2914, 0.2706, 0.8573], ["Mg", 0.6681, 0.8084, 0.6378], ["O", 0.2157, 0.0595, 0.9589], ["Si", 0.2627, 0.0446, 0.577], ["Mg", 0.7047, 0.559, 0.6701], ["O", 0.0838, 0.7303, 0.7226], ["O", 0.261, 0.7839, 0.4786], ["Si", 0.9055, 0.855, 0.9399], ["O", 0.6841, 0.0395, 0.9642], ["Mg", 0.0111, 0.354, 0.7751], ["Mg", 0.2704, 0.3018, 0.5234], ["O", 0.0129, 0.7473, 0.8386], ["O", 0.9395, 0.9143, 0.6606], ["Mg", 0.8127, 0.4286, 0.5052]]}, "structure_after_r2scan": {"lattice_angstrom": [[10.88, 0.0, 0.0], [0.0, 10.88, 0.0], [0.0, 0.0, 31.88]], "sites_fractional": [["Si", 0.0366, 0.0116, 0.4331], ["Si", 0.2324, 0.2321, 0.4275], ["Si", 0.0098, 0.5201, 0.4289], ["Si", 0.2231, 0.7271, 0.4319], ["Si", 0.5185, 0.0205, 0.4227], ["Si", 0.723, 0.2324, 0.4353], ["Si", 0.559, 0.5696, 0.4305], ["Si", 0.724, 0.7255, 0.4215], ["Si", 0.1222, 0.3767, 0.3843], ["Si", 0.3739, 0.1313, 0.381], ["Si", 0.1289, 0.8724, 0.3855], ["Si", 0.3808, 0.6292, 0.3899], ["Si", 0.6282, 0.3877, 0.3912], ["Si", 0.8778, 0.1241, 0.3927], ["Si", 0.6263, 0.8756, 0.3794], ["Si", 0.8748, 0.6245, 0.3805], ["Si", 0.9963, 0.2479, 0.3439], ["Si", 0.2508, 0.9986, 0.3415], ["Si", 0.0016, 0.7534, 0.3417], ["Si", 0.2552, 0.5015, 0.3443], ["Si", 0.5048, 0.2604, 0.3437], ["Si", 0.7575, 0.0055, 0.3432], ["Si", 0.4951, 0.7498, 0.3413], ["Si", 0.7497, 0.4961, 0.3414], ["Si", 0.125, 0.125, 0.2986], ["Si", 0.375, 0.375, 0.2986], ["Si", 0.125, 0.625, 0.2986], ["Si", 0.375, 0.875, 0.2986], ["Si", 0.625, 0.125, 0.2986], ["Si", 0.875, 0.375, 0.2986], ["Si", 0.625, 0.625, 0.2986], ["Si", 0.875, 0.875, 0.2986], ["Si", 0.0, 0.0, 0.256], ["Si", 0.25, 0.25, 0.256], ["Si", 0.0, 0.5, 0.256], ["Si", 0.25, 0.75, 0.256], ["Si", 0.5, 0.0, 0.256], ["Si", 0.75, 0.25, 0.256], ["Si", 0.5, 0.5, 0.256], ["Si", 0.75, 0.75, 0.256], ["Si", 0.125, 0.375, 0.2133], ["Si", 0.375, 0.125, 0.2133], ["Si", 0.125, 0.875, 0.2133], ["Si", 0.375, 0.625, 0.2133], ["Si", 0.625, 0.375, 0.2133], ["Si", 0.875, 0.125, 0.2133], ["Si", 0.625, 0.875, 0.2133], ["Si", 0.875, 0.625, 0.2133], ["Si", 0.0, 0.25, 0.1706], ["Si", 0.25, 0.0, 0.1706], ["Si", 0.0, 0.75, 0.1706], ["Si", 0.25, 0.5, 0.1706], ["Si", 0.5, 0.25, 0.1706], ["Si", 0.75, 0.0, 0.1706], ["Si", 0.5, 0.75, 0.1706], ["Si", 0.75, 0.5, 0.1706], ["Si", 0.125, 0.125, 0.128], ["Si", 0.375, 0.375, 0.128], ["Si", 0.125, 0.625, 0.128], ["Si", 0.375, 0.875, 0.128], ["Si", 0.625, 0.125, 0.128], ["Si", 0.875, 0.375, 0.128], ["Si", 0.625, 0.625, 0.128], ["Si", 0.875, 0.875, 0.128], ["Si", 0.9995, 0.0012, 0.0836], ["Si", 0.2481, 0.2477, 0.0837], ["Si", 0.9981, 0.4993, 0.0856], ["Si", 0.2523, 0.746, 0.0829], ["Si", 0.5003, 0.9992, 0.0863], ["Si", 0.7471, 0.2515, 0.0855], ["Si", 0.4953, 0.5052, 0.0846], ["Si", 0.7492, 0.7482, 0.0847], ["Si", 0.1145, 0.3708, 0.0414], ["Si", 0.3777, 0.1186, 0.0422], ["Si", 0.1236, 0.8719, 0.0407], ["Si", 0.3704, 0.6146, 0.0355], ["Si", 0.6157, 0.3747, 0.0443], ["Si", 0.8738, 0.1328, 0.0415], ["Si", 0.617, 0.8702, 0.0435], ["Si", 0.8721, 0.6204, 0.0418], ["Si", 0.9624, 0.2816, 0.995], ["Si", 0.2649, 0.9828, 0.9993], ["Si", 0.0314, 0.71, 0.0023], ["Si", 0.2309, 0.4851, 0.9936], ["Si", 0.4773, 0.2678, 0.9999], ["Si", 0.7534, 0.9933, 0.0058], ["Si", 0.4707, 0.7745, 0.9968], ["Si", 0.7498, 0.4844, 0.0015], ["Mg", 0.8574, 0.5299, 0.8414], ["O", 0.287, 0.2967, 0.4672], ["Si", 0.6675, 0.8778, 0.5448], ["Si", 0.5738, 0.0381, 0.7012], ["O", 0.205, 0.6772, 0.8722], ["Mg", 0.142, 0.0169, 0.8988], ["O", 0.5332, 0.7608, 0.8583], ["O", 0.1559, 0.73, 0.5569], ["Mg", 0.6014, 0.6169, 0.9108], ["Mg", 0.049, 0.689, 0.7784], ["O", 0.7926, 0.7822, 0.4606], ["Mg", 0.201, 0.2394, 0.9529], ["O", 0.6516, 0.1137, 0.736], ["Mg", 0.4372, 0.5083, 0.7486], ["Si", 0.788, 0.2412, 0.8391], ["O", 0.2853, 0.289, 0.7494], ["O", 0.7418, 0.2698, 0.4847], ["O", 0.1084, 0.9832, 0.5779], ["Mg", 0.575, 0.6467, 0.8064], ["O", 0.9684, 0.9721, 0.7454], ["O", 0.9367, 0.4659, 0.4673], ["O", 0.7298, 0.5632, 0.7895], ["O", 0.2483, 0.1834, 0.5716], ["O", 0.6179, 0.1256, 0.4356], ["O", 0.8739, 0.3832, 0.5642], ["Mg", 0.6654, 0.2983, 0.7489], ["Mg", 0.3321, 0.9582, 0.8116], ["O", 0.9153, 0.1478, 0.6843], ["O", 0.7027, 0.9983, 0.5174], ["Mg", 0.8294, 0.6583, 0.5767], ["O", 0.8295, 0.3763, 0.7407], ["O", 0.1301, 0.3892, 0.5575], ["O", 0.7693, 0.3921, 0.643], ["O", 0.9583, 0.5338, 0.7822], ["Si", 0.5903, 0.6268, 0.5253], ["O", 0.347, 0.3429, 0.9875], ["O", 0.7502, 0.2485, 0.8889], ["O", 0.1161, 0.6221, 0.4394], ["Mg", 0.6412, 0.8864, 0.9343], ["O", 0.2659, 0.039, 0.7536], ["Mg", 0.2071, 0.6508, 0.6829], ["Si", 0.1459, 0.8115, 0.8438], ["O", 0.9087, 0.3306, 0.8332], ["O", 0.2842, 0.4971, 0.7103], ["O", 0.0795, 0.7325, 0.6378], ["O", 0.9763, 0.95, 0.914], ["O", 0.8042, 0.8207, 0.5527], ["Mg", 0.9879, 0.0546, 0.798], ["Mg", 0.7912, 0.4233, 0.9167], ["Mg", 0.4998, 0.0366, 0.6132], ["O", 0.022, 0.2538, 0.9498], ["Si", 0.5014, 0.3148, 0.5772], ["O", 0.3235, 0.7849, 0.7012], ["Mg", 0.0424, 0.3386, 0.8827], ["O", 0.4904, 0.6858, 0.753], ["Mg", 0.8085, 0.0669, 0.641], ["O", 0.5283, 0.7544, 0.9493], ["Mg", 0.1815, 0.8705, 0.7339], ["Mg", 0.9233, 0.3327, 0.6812], ["Si", 0.4699, 0.7688, 0.7117], ["O", 0.5519, 0.4014, 0.7177], ["Mg", 0.4074, 0.4082, 0.9291], ["O", 0.2661, 0.8935, 0.8697], ["O", 0.3032, 0.1639, 0.8199], ["O", 0.5317, 0.2621, 0.9523], ["O", 0.9542, 0.4911, 0.8959], ["Mg", 0.1952, 0.3016, 0.6133], ["O", 0.3201, 0.0107, 0.6222], ["O", 0.587, 0.9869, 0.8885], ["O", 0.6906, 0.5064, 0.8718], ["O", 0.5211, 0.168, 0.5724], ["O", 0.1336, 0.6087, 0.987], ["Mg", 0.3729, 0.7468, 0.8946], ["O", 0.6908, 0.5308, 0.9579], ["Si", 0.588, 0.8981, 0.8473], ["Mg", 0.1513, 0.8733, 0.5216], ["Mg", 0.6279, 0.1463, 0.9185], ["O", 0.2603, 0.2765, 0.671], ["O", 0.0254, 0.3559, 0.6284], ["O", 0.4561, 0.9565, 0.4603], ["O", 0.8239, 0.6027, 0.7115], ["O", 0.9929, 0.7359, 0.9518], ["O", 0.9952, 0.572, 0.5864], ["O", 0.2318, 0.5674, 0.6184], ["Mg", 0.678, 0.1645, 0.5358], ["Si", 0.8288, 0.5249, 0.7542], ["O", 0.0153, 0.9497, 0.4793], ["O", 0.8482, 0.3779, 0.9825], ["O", 0.5214, 0.9108, 0.7208], ["O", 0.1987, 0.3885, 0.8443], ["Si", 0.1253, 0.6535, 0.5969], ["O", 0.8548, 0.892, 0.9873], ["Si", 0.7663, 0.328, 0.5975], ["Mg", 0.0907, 0.5929, 0.9171], ["Mg", 0.5619, 0.4005, 0.8438], ["O", 0.7312, 0.5805, 0.5303], ["Si", 0.2306, 0.1706, 0.7744], ["O", 0.6469, 0.3579, 0.5672], ["O", 0.3608, 0.8734, 0.9838], ["O", 0.4533, 0.5074, 0.8106], ["Mg", 0.3842, 0.523, 0.5896], ["O", 0.7785, 0.1799, 0.5951], ["O", 0.581, 0.781, 0.5163], ["Si", 0.9786, 0.0178, 0.698], ["O", 0.2048, 0.8037, 0.7953], ["O", 0.4631, 0.3728, 0.6224], ["Si", 0.01, 0.4215, 0.5833], ["O", 0.1885, 0.2012, 0.8909], ["O", 0.427, 0.5657, 0.9015], ["O", 0.4663, 0.1256, 0.6814], ["O", 0.405, 0.3832, 0.5473], ["O", 0.6661, 0.2808, 0.8116], ["Mg", 0.3172, 0.5304, 0.8512], ["O", 0.6501, 0.9968, 0.6591], ["O", 0.2148, 0.4492, 0.9418], ["O", 0.0675, 0.9556, 0.8407], ["O", 0.7818, 0.6881, 0.6344], ["O", 0.1347, 0.1235, 0.4399], ["O", 0.534, 0.5643, 0.4818], ["Mg", 0.0799, 0.9082, 0.6305], ["O", 0.0708, 0.371, 0.7176], ["Mg", 0.4072, 0.8551, 0.5035], ["O", 0.3111, 0.9597, 0.5391], ["O", 0.412, 0.3132, 0.875], ["O", 0.5114, 0.9685, 0.8108], ["O", 0.5516, 0.7076, 0.674], ["Mg", 0.8878, 0.875, 0.8576], ["O", 0.7885, 0.8072, 0.9117], ["Mg", 0.6817, 0.0308, 0.7895], ["O", 0.593, 0.901, 0.5875], ["Mg", 0.2873, 0.0811, 0.6796], ["Mg", 0.4547, 0.3098, 0.6782], ["Mg", 0.9262, 0.7253, 0.6776], ["O", 0.0872, 0.1943, 0.783], ["O", 0.1247, 0.0008, 0.6835], ["O", 0.7248, 0.8822, 0.8262], ["Mg", 0.8535, 0.9004, 0.4977], ["O", 0.8264, 0.1068, 0.8201], ["O", 0.5127, 0.6156, 0.5671], ["Si", 0.2155, 0.3648, 0.7106], ["Si", 0.2802, 0.2681, 0.8571], ["Mg", 0.6521, 0.8107, 0.6374], ["O", 0.215, 0.0562, 0.9586], ["Si", 0.2493, 0.0358, 0.5771], ["Mg", 0.6914, 0.5631, 0.6696], ["O", 0.0736, 0.7253, 0.7199], ["O", 0.2589, 0.7864, 0.4761], ["Si", 0.9022, 0.8523, 0.9407], ["O", 0.6795, 0.0392, 0.9646], ["Mg", 0.9957, 0.3507, 0.7756], ["Mg", 0.259, 0.3052, 0.5253], ["O", 0.0039, 0.7403, 0.8376], ["O", 0.9143, 0.923, 0.6626], ["Mg", 0.8063, 0.4317, 0.5054]]}, "definitions": "The barrier for holes is the channel's valence edge less the insulator's, and that for electrons is the insulator's conduction edge less the channel's. By our own rule, the glass's valence edge passes over one filled level for every 20 anions, which in oxides usually puts it 0.2 to 0.7 eV under the highest, and with nitrogen can put it further. Its conduction edge passes over up to as many empty levels that are spread over fewer than ten atoms.", "run_times": ["r²SCAN and HSE06 on the channel's crystal in our DFT code (8 atoms): 26 s on 16 vCPUs (Intel Xeon).", "melt, quench and vibrations of the glass with PET-MAD, 6 runs (124 atoms): 2,793 to 3,827 s each on 4 vCPUs (AMD EPYC).", "r²SCAN relaxation of the glass in our DFT code, 6 runs (124 atoms): 147 to 289 s each on 16 vCPUs (AMD EPYC, Intel Xeon).", "levels of the glass in our DFT code, once with HSE06 and twice with dielectric-dependent PBE0, 6 runs (124 atoms): 283 to 440 s each on 16 vCPUs (AMD EPYC, Intel Xeon).", "melt and quench of the insulator on the channel with PET-MAD, 10 runs (242 atoms): 721 to 1,336 s each on 16 vCPUs (AMD EPYC, Intel Xeon).", "r²SCAN relaxation of the stack in our DFT code, 10 runs (242 atoms): 90 to 285 s each on 16 vCPUs (AMD EPYC, Intel Xeon)."]}